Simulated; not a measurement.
{"formula": "Ta4GaGeC2", "space_group": "P-6m2", "property": "Bader charges", "method": {"name": "r²SCAN, with Bader's analysis of the density", "program": "our DFT code", "known_error": "In our tests on over 100 crystals, our DFT code's and VASP's mean charges of an element differed by 0.01 e in the median, and by about 0.3 e at most, in perchlorates, where our DFT code's match a calculation with all the electrons."}, "notes": ["Sites are numbered by element in the order of the structure's list, and are given only where an element's atoms differ by 0.05 e or more.", "A Bader charge is not an oxidation state: in a salt it's usually smaller, and in an alloy it also counts how the atoms share the space.", "Our own script averages the atoms' charges, and gives any maximum of the density on a bond between two like atoms of a non-metal or metalloid to those atoms.", "Electrons between the atoms, as in an electride, count as an atom's unless the density has a maximum there.", "The values leave out spin–orbit coupling."], "values": {"mean_charges_e": {"Ta": 1.43, "Ga": -0.73, "Ge": -0.97, "C": -2.01}, "charges_of_unlike_sites_e": {"Ta1": 1.48, "Ta2": 1.38}, "mean_basin_volumes_Å3": {"Ta": 13.3, "Ga": 18.9, "Ge": 18.8, "C": 11.2}}, "structure": {"cell": {"a": 3.187, "c": 12.879}, "sites": [["Ta", "2g", 0, 0, 0.3476], ["Ta", "2h", "1/3", "2/3", 0.1634], ["Ga", "1a", 0, 0, 0], ["Ge", "1d", "1/3", "2/3", 0.5], ["C", "2i", "2/3", "1/3", 0.255]], "relaxed_in": "r²SCAN", "starting_structure": "a calculated one from the Open Quantum Materials Database"}, "ground_state": {"method": "r²SCAN", "program": "our DFT code", "energy_above_hull_meV_per_atom": 23, "magnetic_order": "none"}, "run_times": {"this_property": ["Our DFT code, r²SCAN single point with Bader charges (8 atoms, 1,024 k-points): 35 s on 4 vCPUs (AMD EPYC)."]}}